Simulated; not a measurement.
{"material": "amorphous Sm₀.₆Ta₀.₄O₁.₉ on InP", "family": "amorphous insulators on silicon, germanium and other cubic channels", "design": {"channel": "InP", "host": "Sm", "guest": "Ta", "share": 0.4, "nitrogen": 0}, "what": "one cell of amorphous Sm₀.₆Ta₀.₄O₁.₉", "formula": "Sm19Ta13O61", "method": "Quenched from the melt with the learned potential PET-MAD, which also gave the vibrations, and relaxed with its cell in r²SCAN (our DFT code). The gap with vibrations is from one snapshot, so its difference from the gap at rest is noisy. A gap is at Γ. It passes over one filled level for every 20 anions, and up to as many empty ones that are spread over fewer than ten atoms. The optical permittivity is from r²SCAN in VASP.", "check_against_measurements": {"summary": "This method failed its check, against internal photoemission from one group on 12 channels and photoemission from seven groups on silicon. Between channels, a change in the insulator's conduction edge over the channel's valence edge was 0.68 eV off (root mean square), where 0.5 was allowed and predicting no change gives 0.70. A change of insulator was 0.69 eV off for electrons, against 0.64, and 0.87 for holes, against 0.92. Without silica, both were about twice as far off as predicting no change. Against internal photoemission, the conduction edges of insulators other than silica lay 0.5 eV too low on silicon, on average, and 0.5 eV too high on germanium. Barriers for holes were 0.7 eV too high on average, and Al₂O₃'s and HfO₂'s on silicon 0.9 to 2.3 eV too high. Nine of the alloy channels weren't compared, SiGe among them. The channel's gap, which the barrier for electrons subtracts, is unchecked, as are the density, the permittivity and the bonds.", "properties": {}}, "known_limit": "Where our DFT code holds a lanthanide's 4f shell in the core, it uses pslibrary's PAW files with an added f projector. That projector was set by agreement with VASP, so a repeat in VASP isn't wholly independent.", "caveats": ["The learned potential treated Sm as Y. DFT has Sm with its 4f shell in the core, so the edges leave out any 4f levels.", "By our own rule, a cell is partly crystallised if its cations' strongest Bragg peak is over half a perfect crystal's. Glassy ones have 0.15 to 0.4 of it, and some lie between.", "The hybrid's gaps of these glasses can miss those of real films by about 2 eV either way. Silica's is 9.9 eV against a measured 8.9 (Afanas'ev and Stesmans, 2000)."], "quench_ps": 13.8, "partly_crystallised": false, "density_g_cm3": 7.764, "optical_permittivity_zz": 4.134, "gap_ev": {"r2scan": 4.233, "hse06": 5.315, "dielectric_dependent_pbe0": 6.006, "dielectric_dependent_pbe0_with_vibrations": 5.647}, "cations": {"Sm": {"anions_around": 7.211, "median_bond_angstrom": 2.403}, "Ta": {"anions_around": 5.692, "median_bond_angstrom": 1.953}}, "largest_force_left_ev_angstrom": 0.029, "structure_from_learned_potential": {"lattice_angstrom": [[10.872, 0.0, 0.0], [0.0, 10.872, 0.0], [0.0, 0.0, 10.872]], "sites_fractional": [["Sm", 0.7964, 0.9067, 0.829], ["O", 0.4303, 0.2011, 0.8146], ["Ta", 0.5081, 0.8304, 0.801], ["Sm", 0.6103, 0.572, 0.6688], ["O", 0.6731, 0.9904, 0.4975], ["Sm", 0.0406, 0.4498, 0.0565], ["Ta", 0.7401, 0.1507, 0.5758], ["Ta", 0.5114, 0.0995, 0.9358], ["O", 0.6402, 0.8387, 0.2399], ["Sm", 0.9688, 0.193, 0.3043], ["O", 0.3529, 0.4403, 0.1787], ["O", 0.4738, 0.6547, 0.2157], ["Sm", 0.0827, 0.7736, 0.2514], ["O", 0.844, 0.0328, 0.6607], ["O", 0.7766, 0.5781, 0.2504], ["O", 0.5477, 0.7595, 0.9482], ["O", 0.0097, 0.1191, 0.1218], ["Ta", 0.1827, 0.0244, 0.4232], ["O", 0.6105, 0.3446, 0.2796], ["O", 0.419, 0.6914, 0.7189], ["Sm", 0.38, 0.3124, 0.6255], ["O", 0.6412, 0.4752, 0.0454], ["Sm", 0.8759, 0.5696, 0.477], ["O", 0.1976, 0.6252, 0.6299], ["O", 0.4863, 0.8414, 0.4401], ["O", 0.6703, 0.5992, 0.4752], ["O", 0.6506, 0.7803, 0.7128], ["O", 0.3574, 0.5784, 0.9656], ["Sm", 0.6996, 0.7244, 0.0928], ["Ta", 0.1561, 0.4711, 0.3909], ["O", 0.2628, 0.8805, 0.3512], ["Sm", 0.976, 0.9032, 0.574], ["O", 0.1543, 0.2955, 0.0112], ["Sm", 0.2793, 0.0476, 0.7187], ["O", 0.0703, 0.8848, 0.0653], ["O", 0.1492, 0.6053, 0.1346], ["Ta", 0.7255, 0.4314, 0.1848], ["Ta", 0.327, 0.6058, 0.1306], ["O", 0.8747, 0.7632, 0.4847], ["Ta", 0.2549, 0.6062, 0.7881], ["O", 0.7968, 0.2763, 0.6801], ["O", 0.5605, 0.1769, 0.5751], ["O", 0.8848, 0.4871, 0.9364], ["O", 0.181, 0.1431, 0.3019], ["O", 0.8915, 0.8049, 0.1869], ["O", 0.7467, 0.9156, 0.029], ["O", 0.2858, 0.6074, 0.3716], ["O", 0.8671, 0.3376, 0.1567], ["O", 0.8394, 0.5524, 0.686], ["O", 0.4335, 0.9298, 0.6452], ["Ta", 0.0674, 0.1389, 0.9561], ["Sm", 0.6891, 0.7954, 0.4209], ["O", 0.0432, 0.6108, 0.3683], ["O", 0.1008, 0.3752, 0.2567], ["Ta", 0.8901, 0.963, 0.1098], ["O", 0.5085, 0.0081, 0.0869], ["O", 0.9557, 0.784, 0.742], ["O", 0.8122, 0.2148, 0.4384], ["O", 0.6085, 0.4222, 0.8026], ["O", 0.0501, 0.1175, 0.5127], ["O", 0.3303, 0.101, 0.5163], ["O", 0.2964, 0.3713, 0.4351], ["Sm", 0.4473, 0.8741, 0.2324], ["O", 0.4541, 0.2363, 0.0606], ["O", 0.6639, 0.1856, 0.9749], ["O", 0.2048, 0.232, 0.6949], ["O", 0.2308, 0.774, 0.8602], ["O", 0.0922, 0.5672, 0.8603], ["O", 0.3838, 0.9575, 0.882], ["O", 0.2383, 0.0711, 0.041], ["O", 0.0361, 0.4153, 0.5095], ["O", 0.9175, 0.0308, 0.9385], ["Sm", 0.467, 0.4919, 0.3691], ["Sm", 0.4623, 0.3982, 0.9317], ["O", 0.479, 0.4717, 0.5608], ["O", 0.978, 0.2499, 0.8542], ["O", 0.8153, 0.7141, 0.9181], ["Sm", 0.7731, 0.3299, 0.8743], ["O", 0.1811, 0.9107, 0.5823], ["Sm", 0.3128, 0.7601, 0.5287], ["Sm", 0.278, 0.2421, 0.1591], ["Ta", 0.2235, 0.9002, 0.982], ["Sm", 0.6217, 0.1373, 0.1941], ["O", 0.81, 0.0694, 0.2269], ["O", 0.3305, 0.4494, 0.776], ["O", 0.2986, 0.7993, 0.1094], ["O", 0.1318, 0.0109, 0.8477], ["Sm", 0.0221, 0.2638, 0.6491], ["O", 0.0329, 0.9418, 0.3655], ["O", 0.4854, 0.0643, 0.3283], ["Ta", 0.9231, 0.6269, 0.8178], ["Ta", 0.496, 0.0178, 0.4982], ["O", 0.6065, 0.9922, 0.8232]]}, "structure_after_r2scan": {"lattice_angstrom": [[11.174, 0.029, -0.284], [0.029, 10.811, 0.103], [-0.284, 0.103, 10.959]], "sites_fractional": [["Sm", 0.7915, 0.91, 0.8301], ["O", 0.4255, 0.1981, 0.8195], ["Ta", 0.5054, 0.8419, 0.7988], ["Sm", 0.6091, 0.5815, 0.6719], ["O", 0.6547, 0.0368, 0.4392], ["Sm", 0.0479, 0.4327, 0.0396], ["Ta", 0.738, 0.1491, 0.5646], ["Ta", 0.5109, 0.0988, 0.9466], ["O", 0.6442, 0.8621, 0.2594], ["Sm", 0.9763, 0.207, 0.3113], ["O", 0.3704, 0.4355, 0.1711], ["O", 0.4741, 0.6578, 0.2158], ["Sm", 0.0967, 0.7637, 0.246], ["O", 0.8133, 0.9954, 0.6212], ["O", 0.7669, 0.5681, 0.2484], ["O", 0.5635, 0.7581, 0.9358], ["O", 0.0198, 0.1258, 0.1221], ["Ta", 0.1776, 0.0075, 0.4291], ["O", 0.6259, 0.3379, 0.2828], ["O", 0.3958, 0.7133, 0.7325], ["Sm", 0.3855, 0.3356, 0.6317], ["O", 0.6404, 0.4565, 0.0345], ["Sm", 0.8685, 0.557, 0.4595], ["O", 0.183, 0.6313, 0.6277], ["O", 0.483, 0.8625, 0.4486], ["O", 0.6624, 0.6004, 0.4722], ["O", 0.6353, 0.7914, 0.6939], ["O", 0.3474, 0.5863, 0.9667], ["Sm", 0.7048, 0.739, 0.105], ["Ta", 0.1603, 0.4642, 0.3769], ["O", 0.2599, 0.8751, 0.3499], ["Sm", 0.992, 0.8849, 0.5871], ["O", 0.1829, 0.2834, 0.0136], ["Sm", 0.2808, 0.0578, 0.7154], ["O", 0.0719, 0.8884, 0.0601], ["O", 0.1517, 0.5937, 0.1227], ["Ta", 0.7265, 0.4191, 0.1783], ["Ta", 0.3231, 0.6009, 0.1312], ["O", 0.8771, 0.7503, 0.4894], ["Ta", 0.2398, 0.6159, 0.7883], ["O", 0.7973, 0.2346, 0.7015], ["O", 0.5627, 0.193, 0.5683], ["O", 0.8753, 0.4871, 0.9403], ["O", 0.1698, 0.1385, 0.3169], ["O", 0.9008, 0.8054, 0.1775], ["O", 0.7528, 0.9339, 0.0388], ["O", 0.2774, 0.6077, 0.3425], ["O", 0.8718, 0.3366, 0.1606], ["O", 0.8339, 0.5435, 0.6867], ["O", 0.4531, 0.963, 0.6481], ["Ta", 0.0796, 0.1435, 0.9644], ["Sm", 0.6905, 0.8212, 0.4594], ["O", 0.0412, 0.5985, 0.3586], ["O", 0.1161, 0.3693, 0.2435], ["Ta", 0.9059, 0.9691, 0.1076], ["O", 0.5122, 0.9886, 0.0847], ["O", 0.9488, 0.78, 0.7556], ["O", 0.8318, 0.2348, 0.4595], ["O", 0.5856, 0.4088, 0.786], ["O", 0.0602, 0.0948, 0.5398], ["O", 0.3236, 0.1111, 0.5108], ["O", 0.3074, 0.3767, 0.4256], ["Sm", 0.437, 0.873, 0.2373], ["O", 0.4538, 0.2226, 0.0622], ["O", 0.6601, 0.1813, 0.9872], ["O", 0.2108, 0.2531, 0.6862], ["O", 0.2058, 0.7762, 0.8593], ["O", 0.0813, 0.5613, 0.8523], ["O", 0.3793, 0.9475, 0.8832], ["O", 0.2461, 0.0571, 0.0579], ["O", 0.0442, 0.3925, 0.4834], ["O", 0.9229, 0.0373, 0.9361], ["Sm", 0.4884, 0.4989, 0.3623], ["Sm", 0.4506, 0.3965, 0.9413], ["O", 0.4457, 0.536, 0.5553], ["O", 0.9918, 0.2681, 0.8721], ["O", 0.8057, 0.713, 0.9158], ["Sm", 0.7588, 0.3246, 0.8777], ["O", 0.2025, 0.899, 0.5835], ["Sm", 0.3256, 0.7352, 0.5227], ["Sm", 0.3011, 0.2261, 0.1889], ["Ta", 0.2205, 0.8996, 0.9807], ["Sm", 0.6407, 0.0878, 0.2167], ["O", 0.8406, 0.0638, 0.2364], ["O", 0.3218, 0.4627, 0.7777], ["O", 0.2903, 0.7915, 0.1087], ["O", 0.1355, 0.0234, 0.8495], ["Sm", 0.0223, 0.2643, 0.65], ["O", 0.0359, 0.9253, 0.3745], ["O", 0.4487, 0.0801, 0.3136], ["Ta", 0.9114, 0.6204, 0.8223], ["Ta", 0.4806, 0.043, 0.4913], ["O", 0.6031, 0.9952, 0.8345]]}, "run_times": ["r²SCAN and HSE06 on the channel's crystal in our DFT code (8 atoms): 28 s on 16 vCPUs (AMD EPYC).", "melt, quench and vibrations of the glass with PET-MAD, 6 runs (93 atoms): 1,386 to 1,501 s each on 4 vCPUs (AMD EPYC).", "r²SCAN relaxation of the glass in our DFT code, 6 runs (93 atoms): 155 to 933 s each on 16 vCPUs (AMD EPYC, Intel Xeon).", "levels of the glass in our DFT code, once with HSE06 and twice with dielectric-dependent PBE0, 6 runs (93 atoms): 198 to 243 s each on 16 vCPUs (AMD EPYC).", "melt and quench of the insulator on the channel with PET-MAD, 10 runs (233 atoms): 555 to 1,414 s each on 16 vCPUs (AMD EPYC, Intel Xeon).", "r²SCAN relaxation of the stack in our DFT code, 10 runs (233 atoms): 257 to 367 s each on 16 vCPUs (AMD EPYC)."]}